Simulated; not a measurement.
{"step": "SiH3N(CH3)2* → SiH2N(CH3)2* + H*", "covered_by": "Nb*, 26 in the cell, or 16.9 a nm²", "face": "NbSi₂(10-12)", "about": "Part of a network of reactions for the thermal atomic layer deposition of NbSi2 on itself. The slab was cut from the crystal at rev-vdW-DF2's lattice (a = 4.810, c = 6.607 Å), and is 7.6 Å thick, with its lowest 52% of atoms held and Si outermost. In rev-vdW-DF2 it had the lowest surface energy, by only 1 to 3%, of 24 endings of 6 low-index faces that aren't polar, each in its smallest cell, at chemical potentials midway between those of the film's equilibria with its two neighbouring solids. In rev-vdW-DF2's tests of this slab with Cl, CO and an adatom, a finer k-mesh than the energies' moved an energy of adsorption by up to 0.006 eV (0.5%), a wider cell (where the site was the same) by 0.01 eV (1.0%), and more held layers by 0.03 eV (2.5%), where the percentages are of those energies' mean size.", "method": "Plane-wave PAW DFT in our DFT code. rev-vdW-DF2 made the structures and vibrations, from starts that learned potentials proposed, and r²SCAN+rVV10, optB88-vdW and RPBE are single points on those structures. optB88-vdW is close kin to rev-vdW-DF2, so their agreement shows little. RPBE has no dispersion, so it binds large fragments too weakly, to the slab and to each other. A star marks what is adsorbed. Energies are electronic, with no zero-point energy unless they say so. PET-MAD ran with D3 dispersion. The slab is Nb27Si60, with its lowest 45 atoms held, in a cell of 1.53 nm² by 27.5 Å, with a dipole correction. Its k-mesh is 2×2 shifted for structures and 3×3 shifted for energies, which are extrapolated from a Gaussian smearing of 0.2 eV. Each energy had a search for lower electronic states. rev-vdW-DF2's also tested for a magnet, and the other methods have spin only where it found one. In a bond or a structure the slab's atoms are marked (s) and the layer's (l), and z is from the slab's highest atom under the layer alone. Atoms count as bonded within 1.22 times the sum of their covalent radii plus 0.1 Å, and hollows of different stacking aren't told apart. Wavenumbers are with the slab held still, so by the reduced mass the stretch of a bond to one of its atoms is too low, by up to about half where that atom is much the lighter. The layer is held still too, so the stretch of a heavy atom's bond to one of its light atoms can be several times too low. The layer serves as the surface. Its atoms stay near their places in the lowest arrangement found in which all touch the slab, and none of the slab's moves by over about 1.8 Å. Each energy is taken against that layer alone. Whatever the equation names is added to the whole layer. Whether such a layer would form, or last at a process's temperature, isn't tested here. Each reactant and product is at its lowest found, in a cell of its own with the whole layer.", "the_layer_alone_in_rev-vdW-DF2": {"copies_by_their_bonds": {"Nb to 1 Si": 9, "Nb to 1 Nb and 2 Si": 4, "Nb to 2 Nb and 5 Si": 3, "Nb to 1 Nb and 3 Si": 3, "Nb to 3 Nb and 4 Si": 3, "Nb to 2 Nb and 3 Si": 2, "Nb to 1 Nb and 1 Si": 1, "Nb to 2 Nb and 4 Si": 1}, "contacts_of_bonding_length_between_copies": {"Nb–Nb": 82}, "it_rebuilds_the_face": "It moves atoms of the slab by up to about 1.8 Å."}, "search": "The learned potential PET-MAD began 18 scans and 40 guesses with the bonds half made, and refined the lowest. DFT tried 1 of its lowest paths, and a lower one may exist. Moves between sites are taken to be faster than the step.", "known_errors": ["Against 15 barriers of small molecules on Ru, Rh, Ir and NiAl, derived from measurements (three are those of functionals that match molecular beams, one of them RPBE), the mean absolute error was 0.41 eV (46% of the mean size) in rev-vdW-DF2, 0.50 (55%) in r²SCAN+rVV10, 0.35 (39%) in optB88-vdW and 0.16 (18%) in RPBE. On average rev-vdW-DF2 put the 7 from the gas 0.56 eV (77%) too low, the 5 splittings on the surface 0.29 eV (31%) too low and the 3 recombinations 0.28 eV (22%) too high. In rev-vdW-DF2, 29 differences between them of over 0.2 eV (0.87 on average) were 58% off, and 86% had the right sign. So rev-vdW-DF2 missed our pass mark (0.2 eV and 25%, with differences under 50% off and 85% right in sign). RPBE met it. Trends between faces are barely tested. No measured case had a halogen, a precursor or a large ligand, or was on Mo or a silicide.", "That check is of clean faces. Among spectators only two values were checked, water's binding among O on Ru and CO's barrier to burning among O on Rh (with 0.44 of a layer, against the measured 0.5), and the mean absolute error was 0.18 eV (20% of the mean size) in rev-vdW-DF2, 0.33 (37%) in r²SCAN+rVV10, 0.18 (21%) in optB88-vdW and 0.27 (30%) in RPBE. These are too few for a pass.", "A lower arrangement may exist. A fragment that is no step's reactant has seldom had such a start.", "Of 161 random states and tops on covered faces, a search twice as long from another seed found one lower by over 0.1 eV for 29 (18%), by 1.12 eV at most, and only a higher one for 25. It found one for 1 of the 2 that had none.", "In 14 random cases with no spin in the narrower cells, VASP's r²SCAN+rVV10 gave the saddles' heights over their two ends within 0.008 eV of this program's on average (1.0% of their mean size), and 0.04 eV at worst."], "outcome": "On the lowest proposed path DFT couldn't converge this step's saddle, so the barrier is only an estimate, which may be too high or too low. The top is no stationary point: DFT relaxed it with its reacting coordinates held where PET-MAD's path was highest, and with springs on any other bond within the adsorbate that was about to part. ", "in_rev-vdW-DF2": {"apart": {"SiH3N(CH3)2*": "N to 1 Nb; Si to 4 Nb; H to 1 Nb (×2)", "H*": "H to 3 Nb"}, "at_the_top": {"bonds_to_the_slab_Å": {"N5–Nb(l)": [2.35], "Si10–Nb(l)": [2.66, 2.66, 2.73, 2.85, 2.86], "H11–Nb(l)": [1.92], "H12–Nb(l)": [1.97], "H13–Nb(l)": [1.92]}, "own_bonds_Å": {"C1–N5": 1.48, "N5–C6": 1.48, "N5–Si10": 1.89, "Si10–H11": 1.73, "Si10–H12": 1.84, "Si10–H13": 1.69}, "bader_charge_e": -1.26, "bader_charges_e": {"C1": 0.29, "N5": -1.36, "C6": 0.3, "Si10": 1.21}, "work_function_eV": {"the_layer_alone": 4.13, "with_it": 3.73}, "wavenumbers_cm-1": "81i 91 114 150 178 208 221 252 297 357 383 408 517 595 731 832 883 1006 1013 1069 1093 1127 1130 1187 1196 1377 1386 1406 1419 1432 1436 1446 1454 2860 2896 2921 2964 2990 3023", "structure_Å": "C1 0.00 0.00 4.91; H2 0.69 -0.60 5.52; H3 -0.82 0.35 5.55; H4 0.53 0.87 4.51; N5 -0.55 -0.81 3.80; C6 -1.22 -1.99 4.38; H7 -0.52 -2.58 5.00; H8 -1.60 -2.67 3.59; H9 -2.08 -1.68 4.99; Si10 0.54 -1.14 2.29; H11 0.47 -2.81 2.72; H12 2.35 -1.49 2.30; H13 1.32 0.31 2.67; Nb(l) -1.86 0.40 2.27; Nb(l) -0.59 -0.84 -0.10; Nb(l) 0.59 1.39 1.25; Nb(l) 0.52 -3.41 0.91; Nb(l) 2.51 -1.97 0.40"}}, "notes": ["Where a top lies below the reactants or the products, the barrier is only the rise to the higher of those."], "doubts": ["Some of these results are doubtful; see the notes after them."], "notes_on_the_results": {"doubts": ["SiH3N(CH3)2* moves distant atoms of the slab or the layer by up to 1.44 Å, so its energy may include a change of the face itself.", "In rev-vdW-DF2 2 of 3 starts of SiH3N(CH3)2* didn't stay as they were. The lowest of those became SiH2N(CH3)2* + H*, 0.58 eV below the given state, which may be short-lived.", "On PET-MAD 74 of 112 starts of SiH3N(CH3)2* broke up, so it may split as it lands. Its state is only the lowest that stayed whole.", "H* moves an atom of the slab or the layer by 1.6 Å, so it doesn't simply lie on the face as that was cut.", "In rev-vdW-DF2 2 of 5 starts of H* didn't stay as they were. The lowest of those moved an atom of the surface by 1.6 Å, 0.04 eV above the given state.", "The top moves an atom of the slab or the layer by 1.54 Å, so it doesn't simply lie on the face as that was cut.", "The top is taken against the reactant's rearranged layer too.", "The layer itself may not last. In rev-vdW-DF2 a structure of it in which one of the slab's atoms left its site lay 1.15 eV lower, and was set aside."]}, "run_times": ["a search for a fragment's layers with the learned potential PET-MAD (117 atoms): 2,998 s on 16 vCPUs (AMD EPYC).", "anneals by molecular dynamics, and relaxations with a learned potential, and not DFT (113 atoms): 100 s on one shared H100.", "relaxations with a learned potential, and not DFT (113 atoms): 2 s on one shared H100.", "rev-vdW-DF2 relaxation of a slab in our DFT code, 5 runs (113 atoms): 144 to 386 s each on 16 vCPUs (AMD EPYC, Intel Xeon).", "rev-vdW-DF2 single point on a slab in our DFT code, with a search for lower electronic states, 6 runs (113 to 126 atoms): 52 to 1,297 s each on 16 vCPUs (AMD EPYC, Intel Xeon).", "a search for a fragment's poses with the learned potential PET-MAD (126 atoms): 2,505 s on 16 vCPUs (Intel Xeon).", "a search for a step's saddles with the learned potential PET-MAD, 2 runs (126 atoms): 881 to 1,857 s each on 16 vCPUs (Intel Xeon).", "rev-vdW-DF2 search for a saddle and its ends in our DFT code, with the learned potential PET-MAD choosing the steps (126 atoms): 3,147 s on 16 vCPUs (Intel Xeon).", "r²SCAN+rVV10 single point on a slab in our DFT code, with a search for lower electronic states, 3 runs (113 to 126 atoms): 255 to 512 s each on 16 vCPUs (AMD EPYC, Intel Xeon).", "optB88-vdW single point on a slab in our DFT code, with a search for lower electronic states, 3 runs (113 to 126 atoms): 83 to 182 s each on 16 vCPUs (AMD EPYC, Intel Xeon).", "RPBE single point on a slab in our DFT code, with a search for lower electronic states, 3 runs (113 to 126 atoms): 59 to 104 s each on 16 vCPUs (AMD EPYC, Intel Xeon).", "rev-vdW-DF2 force constants of an adsorbate by finite differences in our DFT code, 3 runs (126 atoms): 691 to 1,112 s each on 16 vCPUs (Intel Xeon)."]}